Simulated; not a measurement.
{"formula": "AgNO2", "space_group": "Imm2", "property": "refractive index and optical absorption", "method": {"name": "r²SCAN+rVV10 by independent particles, moved to HSE06's gap, without excitons, local fields, phonons or spin–orbit coupling", "program": "dft", "known_error": "In our tests on 54 crystals with direct gaps over 1.2 eV, it missed the refractive index measured below the gap by 3% on average, while Abbe numbers were about a quarter too high, and absorption near the edge was often only half the measured."}, "notes": ["Local fields, which are strong in a molecule or a molecular ion, would lower the index most along its bonds, and can halve the birefringence.", "The onsets share the error of HSE06's gap. In our tests on 80 compounds of Cu or Ag, HSE06 missed the measured gap by 0.35 eV on average, and was usually too narrow.", "Coordinates of k are in the reciprocal axes of the conventional cell.", "The remaining notes are on the crystal's structure and ground state.", "r²SCAN+rVV10 puts Cu's and Ag's filled d levels too high, so such a compound's gap is typically 0.8 to 1.5 eV too narrow, and can close."], "caution": "The crystal's structure or ground state is in some doubt; see the notes after the results.", "structure": {"cell": {"a": 3.159, "b": 6.336, "c": 5.115}, "sites": [["Ag", "2a", 0, 0, 0], ["N", "2a", 0, 0, 0.4414], ["O", "4d", 0, 0.1662, 0.5738]], "relaxed_in": "r²SCAN+rVV10", "starting_structure": "a measured one from the Crystallography Open Database"}, "values": {"refractive_index_at_long_wavelengths": 2.0, "electronic_permittivity": 4.0, "refractive_index_at_589_nm": 2.09, "refractive_index_at_589_nm_by_polarisation": {"along a": 1.79, "along b": 2.42, "along c": 2.01}, "birefringence_at_long_wavelengths": 0.524, "birefringence_at_589_nm": 0.629, "abbe_number": 13, "onset_of_direct_absorption_at_1_per_μm_eV": 3.15, "onset_above_band_gap_eV": 0.48, "onset_of_direct_absorption_at_10_per_μm_eV": 3.3, "direct_absorption_at_589_nm_per_μm": 0, "efficiency_of_an_ideal_solar_cell_0.5_μm_thick_by_direct_absorption_percent": 2.6}, "ground_state": {"method": "r²SCAN+rVV10", "program": "dft", "energy_above_hull_meV_per_atom": 103, "magnetic_order": "none"}, "notes_on_the_results": {"notes": ["Every transition is moved up by 1.37 eV, which makes the least direct gap 3.15 eV, as in HSE06. The band gap in HSE06 is 2.66 eV, and without phonons nothing is absorbed between the two.", "The transition across r²SCAN+rVV10's least direct gap, at the zone-boundary point k = (0.5, 0.5, 0), is weak: its Kane energy 2|p|²/m is 0.28 eV, as a mean over polarisations (0.07 along a, 0.78 along b and 0.00 along c). No transition at that point up to 3.0 eV higher has a mean Kane energy of 1 eV.", "Some polarisation reaches 1 per μm at 3.15 eV, and at 3.37 eV all of them do, a spread of 0.22 eV. By axis, it is first reached at 3.16 eV along a, 3.15 eV along b and 3.37 eV along c.", "Up to 10 eV, the mean ε₂, smoothed, has peaks of 2.0 at 3.9 eV, 3.8 at 6.0 eV, 4.8 at 7.0 eV and 2.1 at 9.0 eV.", "Sunlight (AM1.5G) offers 4.4 mA/cm² above the band gap of 2.66 eV, of which a film 500 nm thick on a mirror, with no reflection at its front, absorbs 1.2 by direct transitions. With only the radiative loss of a perfect absorber with that gap, a film's efficiency would be 2.6%. With so indirect a gap a real film also absorbs with a phonon's help, as silicon does, and could be far more efficient.", "The remaining notes are on the crystal's structure and ground state.", "Its volume ends 9% smaller and its cell's a ends 10% shorter than in the measured structure from which it began, which is beyond the usual error.", "The crystal's strongest bonds, judged by their lengths, formed chains before its relaxation, and now form a three-dimensional network."]}, "run_times": {"this_property": ["HSE06 single point with band energies (4 atoms, 360 k-points, bands at 2 k-points): 18 s on 16 vCPUs (AMD EPYC).", "r²SCAN+rVV10 single point with independent-particle optics, 2 runs (4 atoms, 384 k-points): 8 s (1 k-point for the optics, 7 empty bands) and 24 s (13 empty bands) on 4 vCPUs (AMD EPYC).", "Together these used 6.9 vCPU-minutes."]}}